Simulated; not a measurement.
{"series": "A molecule parts over two of the surface's atoms (the etchant: HF; the surface: chlorinated monoclinic HfO₂(-111), with 2.3 terminal Cl and 6.9 bridging Cl per nm²; the site: 1; the cation's halogens: Cl₃; the atoms to which its halves are drawn: Hf and O)", "what_changes": "the proton's relay", "about": "These values are gathered from the members' own records, and the series may have further members that aren't given here. A pair of members is compared in the methods that have both. The methods disagree on it if two put it in opposite orders, each by more than any stated margin, and it's otherwise too close to tell if one is within that margin. Signs are counted likewise. A percentage is null where the mean size is within the margin. Agreement between methods doesn't show that they're right.", "quantities": [{"quantity": "the barrier from the lowest earlier minimum on the surface to the saddle, in eV", "methods_and_checks": ["Plane-wave PAW DFT on slabs in the DFT code, with no zero-point terms. A learned potential proposed the structures, r²SCAN+rVV10 converged them, and any other method is a single point on those. This sort of step hasn't been checked against measurements. Where 17 saddles from the same search were set against experiments, mostly for small molecules on silicon and metals, r²SCAN+rVV10's energy from the gas was off by 0.38 eV on average (70% of their mean size), and too low in 16. RPBE has no dispersion term, so can put a state that dispersion binds, as it does a large adsorbed molecule, far too high. The methods' agreement is therefore also counted without it."], "members": [{"member": "HF", "note": "Its own record lists a doubt.", "r²SCAN+rVV10": 1.03, "HSE06-D3(BJ)": 1.22, "rev-vdW-DF2": 1.07, "RPBE": 1.66, "ωB97M-V": 1.22}, {"member": "H₂O", "note": "Only a part of the step has a saddle."}, {"member": "none", "note": "Its own record lists a doubt. Its path leads to *HfCl₃–F + H (on 1 O), in a form 1.56 eV above the lowest product found in r²SCAN+rVV10. The barrier to that one wasn't calculated.", "r²SCAN+rVV10": 1.04, "HSE06-D3(BJ)": 1.15, "rev-vdW-DF2": 1.07, "RPBE": 1.43, "ωB97M-V": 1.16}], "agreement": {"margin": 0.03, "all methods but RPBE": {"on_each_member's_sign": {"agree": 2, "disagree": 0}, "on_each_pair's_order": {"agree": 0, "disagree": 0, "too_close_to_tell": 1}}, "all methods": {"on_each_member's_sign": {"agree": 2, "disagree": 0}, "on_each_pair's_order": {"agree": 0, "disagree": 0, "too_close_to_tell": 1}}, "HSE06-D3(BJ) against r²SCAN+rVV10": {"on_each_member's_sign": {"agree": 2, "disagree": 0}, "on_each_pair's_order": {"agree": 0, "disagree": 0, "too_close_to_tell": 1}, "mean_difference": 0.15, "mean_absolute_difference_as_percent_of_the_mean_size": 14.5, "mean_absolute_difference_in_changes_between_members_as_percent_of_their_mean_size": null}, "rev-vdW-DF2 against r²SCAN+rVV10": {"on_each_member's_sign": {"agree": 2, "disagree": 0}, "on_each_pair's_order": {"agree": 0, "disagree": 0, "too_close_to_tell": 1}, "mean_difference": 0.035, "mean_absolute_difference_as_percent_of_the_mean_size": 3.4, "mean_absolute_difference_in_changes_between_members_as_percent_of_their_mean_size": null}, "ωB97M-V against r²SCAN+rVV10": {"on_each_member's_sign": {"agree": 2, "disagree": 0}, "on_each_pair's_order": {"agree": 0, "disagree": 0, "too_close_to_tell": 1}, "mean_difference": 0.155, "mean_absolute_difference_as_percent_of_the_mean_size": 15.0, "mean_absolute_difference_in_changes_between_members_as_percent_of_their_mean_size": null}, "RPBE against r²SCAN+rVV10": {"on_each_member's_sign": {"agree": 2, "disagree": 0}, "on_each_pair's_order": {"agree": 0, "disagree": 0, "too_close_to_tell": 1}, "mean_difference": 0.51, "mean_absolute_difference_as_percent_of_the_mean_size": 49.3, "mean_absolute_difference_in_changes_between_members_as_percent_of_their_mean_size": null}}}, {"quantity": "the largest rise on the whole way from the reactants to the products, any desorption included, in eV", "methods_and_checks": ["Plane-wave PAW DFT on slabs in the DFT code, with no zero-point terms. A learned potential proposed the structures, r²SCAN+rVV10 converged them, and any other method is a single point on those. This sort of step hasn't been checked against measurements. Where 17 saddles from the same search were set against experiments, mostly for small molecules on silicon and metals, r²SCAN+rVV10's energy from the gas was off by 0.38 eV on average (70% of their mean size), and too low in 16. RPBE has no dispersion term, so can put a state that dispersion binds, as it does a large adsorbed molecule, far too high. The methods' agreement is therefore also counted without it."], "members": [{"member": "HF", "note": "Its own record lists a doubt. It includes the relay's own desorption. In r²SCAN+rVV10 its surface after the step lies 1.56 eV above the lowest product found, so a better way to the gas may need up to that much less.", "r²SCAN+rVV10": 1.1, "HSE06-D3(BJ)": 1.22, "rev-vdW-DF2": 1.1, "RPBE": 1.66, "ωB97M-V": 1.22}, {"member": "H₂O", "note": "Its own record lists a doubt. Its path starts with one bond already parted, for which no saddle was located. It includes the relay's own desorption. In r²SCAN+rVV10 its surface after the step lies 1.56 eV above the lowest product found, so a better way to the gas may need up to that much less.", "r²SCAN+rVV10": 1.35, "HSE06-D3(BJ)": 1.31, "rev-vdW-DF2": 1.28, "RPBE": 1.29, "ωB97M-V": 1.3}, {"member": "none", "note": "Its own record lists a doubt. Its path leads to *HfCl₃–F + H (on 1 O), in a form 1.56 eV above the lowest product found in r²SCAN+rVV10. The barrier to that one wasn't calculated.", "r²SCAN+rVV10": 1.04, "HSE06-D3(BJ)": 1.15, "rev-vdW-DF2": 1.07, "RPBE": 1.43, "ωB97M-V": 1.16}], "agreement": {"margin": 0.03, "all methods but RPBE": {"on_each_member's_sign": {"agree": 3, "disagree": 0}, "on_each_pair's_order": {"agree": 2, "disagree": 0, "too_close_to_tell": 1}}, "all methods": {"on_each_member's_sign": {"agree": 3, "disagree": 0}, "on_each_pair's_order": {"agree": 0, "disagree": 2, "too_close_to_tell": 1}}, "HSE06-D3(BJ) against r²SCAN+rVV10": {"on_each_member's_sign": {"agree": 3, "disagree": 0}, "on_each_pair's_order": {"agree": 3, "disagree": 0}, "mean_difference": 0.0633, "mean_absolute_difference_as_percent_of_the_mean_size": 7.7, "mean_absolute_difference_in_changes_between_members_as_percent_of_their_mean_size": 51.6}, "rev-vdW-DF2 against r²SCAN+rVV10": {"on_each_member's_sign": {"agree": 3, "disagree": 0}, "on_each_pair's_order": {"agree": 2, "disagree": 0, "too_close_to_tell": 1}, "mean_difference": -0.0133, "mean_absolute_difference_as_percent_of_the_mean_size": 2.9, "mean_absolute_difference_in_changes_between_members_as_percent_of_their_mean_size": 32.3}, "ωB97M-V against r²SCAN+rVV10": {"on_each_member's_sign": {"agree": 3, "disagree": 0}, "on_each_pair's_order": {"agree": 3, "disagree": 0}, "mean_difference": 0.0633, "mean_absolute_difference_as_percent_of_the_mean_size": 8.3, "mean_absolute_difference_in_changes_between_members_as_percent_of_their_mean_size": 54.8}, "RPBE against r²SCAN+rVV10": {"on_each_member's_sign": {"agree": 3, "disagree": 0}, "on_each_pair's_order": {"agree": 1, "disagree": 2}, "mean_difference": 0.297, "mean_absolute_difference_as_percent_of_the_mean_size": 28.9, "mean_absolute_difference_in_changes_between_members_as_percent_of_their_mean_size": 200.0}}}, {"quantity": "the saddle's energy from the gas, in eV", "methods_and_checks": ["Plane-wave PAW DFT on slabs in the DFT code, with no zero-point terms. A learned potential proposed the structures, r²SCAN+rVV10 converged them, and any other method is a single point on those. This sort of step hasn't been checked against measurements. Where 17 saddles from the same search were set against experiments, mostly for small molecules on silicon and metals, r²SCAN+rVV10's energy from the gas was off by 0.38 eV on average (70% of their mean size), and too low in 16. RPBE has no dispersion term, so can put a state that dispersion binds, as it does a large adsorbed molecule, far too high. The methods' agreement is therefore also counted without it."], "members": [{"member": "HF", "note": "Its own record lists a doubt.", "r²SCAN+rVV10": 0.23, "HSE06-D3(BJ)": 0.51, "rev-vdW-DF2": 0.38, "RPBE": 1.44, "ωB97M-V": 0.5}, {"member": "H₂O", "note": "Only a part of the step has a saddle."}, {"member": "none", "note": "Its own record lists a doubt. Its path leads to *HfCl₃–F + H (on 1 O), in a form 1.56 eV above the lowest product found in r²SCAN+rVV10. The barrier to that one wasn't calculated.", "r²SCAN+rVV10": 0.66, "HSE06-D3(BJ)": 0.82, "rev-vdW-DF2": 0.75, "RPBE": 1.37, "ωB97M-V": 0.82}], "agreement": {"margin": 0.03, "all methods but RPBE": {"on_each_member's_sign": {"agree": 2, "disagree": 0}, "on_each_pair's_order": {"agree": 1, "disagree": 0}}, "all methods": {"on_each_member's_sign": {"agree": 2, "disagree": 0}, "on_each_pair's_order": {"agree": 0, "disagree": 1}}, "HSE06-D3(BJ) against r²SCAN+rVV10": {"on_each_member's_sign": {"agree": 2, "disagree": 0}, "on_each_pair's_order": {"agree": 1, "disagree": 0}, "mean_difference": 0.22, "mean_absolute_difference_as_percent_of_the_mean_size": 49.4, "mean_absolute_difference_in_changes_between_members_as_percent_of_their_mean_size": 27.9}, "rev-vdW-DF2 against r²SCAN+rVV10": {"on_each_member's_sign": {"agree": 2, "disagree": 0}, "on_each_pair's_order": {"agree": 1, "disagree": 0}, "mean_difference": 0.12, "mean_absolute_difference_as_percent_of_the_mean_size": 27.0, "mean_absolute_difference_in_changes_between_members_as_percent_of_their_mean_size": 14.0}, "ωB97M-V against r²SCAN+rVV10": {"on_each_member's_sign": {"agree": 2, "disagree": 0}, "on_each_pair's_order": {"agree": 1, "disagree": 0}, "mean_difference": 0.215, "mean_absolute_difference_as_percent_of_the_mean_size": 48.3, "mean_absolute_difference_in_changes_between_members_as_percent_of_their_mean_size": 25.6}, "RPBE against r²SCAN+rVV10": {"on_each_member's_sign": {"agree": 2, "disagree": 0}, "on_each_pair's_order": {"agree": 0, "disagree": 1}, "mean_difference": 0.96, "mean_absolute_difference_as_percent_of_the_mean_size": 215.7, "mean_absolute_difference_in_changes_between_members_as_percent_of_their_mean_size": 116.3}}}, {"quantity": "the adsorption energy, in eV", "methods_and_checks": ["Plane-wave PAW DFT on slabs in the DFT code, with no zero-point terms. A learned potential proposed the structures, r²SCAN+rVV10 converged them, and any other method is a single point on those. This sort of step hasn't been checked against measurements. Where 17 saddles from the same search were set against experiments, mostly for small molecules on silicon and metals, r²SCAN+rVV10's energy from the gas was off by 0.38 eV on average (70% of their mean size), and too low in 16. RPBE has no dispersion term, so can put a state that dispersion binds, as it does a large adsorbed molecule, far too high. The methods' agreement is therefore also counted without it."], "members": [{"member": "HF", "note": "Its own record lists a doubt.", "r²SCAN+rVV10": -0.81, "HSE06-D3(BJ)": -0.71, "rev-vdW-DF2": -0.7, "RPBE": -0.21, "ωB97M-V": -0.71}, {"member": "none", "note": "Its own record lists a doubt.", "r²SCAN+rVV10": -0.38, "HSE06-D3(BJ)": -0.33, "rev-vdW-DF2": -0.32, "RPBE": -0.05, "ωB97M-V": -0.34}], "agreement": {"margin": 0.03, "all methods but RPBE": {"on_each_member's_sign": {"agree": 2, "disagree": 0}, "on_each_pair's_order": {"agree": 1, "disagree": 0}}, "all methods": {"on_each_member's_sign": {"agree": 2, "disagree": 0}, "on_each_pair's_order": {"agree": 1, "disagree": 0}}, "HSE06-D3(BJ) against r²SCAN+rVV10": {"on_each_member's_sign": {"agree": 2, "disagree": 0}, "on_each_pair's_order": {"agree": 1, "disagree": 0}, "mean_difference": 0.075, "mean_absolute_difference_as_percent_of_the_mean_size": 12.6, "mean_absolute_difference_in_changes_between_members_as_percent_of_their_mean_size": 11.6}, "rev-vdW-DF2 against r²SCAN+rVV10": {"on_each_member's_sign": {"agree": 2, "disagree": 0}, "on_each_pair's_order": {"agree": 1, "disagree": 0}, "mean_difference": 0.085, "mean_absolute_difference_as_percent_of_the_mean_size": 14.3, "mean_absolute_difference_in_changes_between_members_as_percent_of_their_mean_size": 11.6}, "ωB97M-V against r²SCAN+rVV10": {"on_each_member's_sign": {"agree": 2, "disagree": 0}, "on_each_pair's_order": {"agree": 1, "disagree": 0}, "mean_difference": 0.07, "mean_absolute_difference_as_percent_of_the_mean_size": 11.8, "mean_absolute_difference_in_changes_between_members_as_percent_of_their_mean_size": 14.0}, "RPBE against r²SCAN+rVV10": {"on_each_member's_sign": {"agree": 2, "disagree": 0}, "on_each_pair's_order": {"agree": 1, "disagree": 0}, "mean_difference": 0.465, "mean_absolute_difference_as_percent_of_the_mean_size": 78.2, "mean_absolute_difference_in_changes_between_members_as_percent_of_their_mean_size": 62.8}}}, {"quantity": "the reaction energy, in eV", "methods_and_checks": ["Plane-wave PAW DFT on slabs in the DFT code, with no zero-point terms. A learned potential proposed the structures, r²SCAN+rVV10 converged them, and any other method is a single point on those. This sort of step hasn't been checked against measurements. Where 17 saddles from the same search were set against experiments, mostly for small molecules on silicon and metals, r²SCAN+rVV10's energy from the gas was off by 0.38 eV on average (70% of their mean size), and too low in 16. RPBE has no dispersion term, so can put a state that dispersion binds, as it does a large adsorbed molecule, far too high. The methods' agreement is therefore also counted without it. A relay comes back unchanged, so it can't change this energy. Any differences here only show which forms of the surface and the product each case's search found."]}]}